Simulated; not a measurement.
{"formula": "Mn2CuAl3", "space_group": "Cmmm", "property": "plasma frequency and Fermi velocity", "method": {"name": "r²SCAN", "program": "The DFT code and BoltzTraP2 26.3.1", "known_error": "In our tests on 28 metals, its plasma frequencies missed the measured ones by 13% in the median and were mostly too high, most of all in the magnets Fe and FeSn, at 1.7 and 2.6 times the measured."}, "notes": ["BoltzTraP2 interpolated the bands from 303 irreducible k-points. The sums over the Fermi surface are at 300 K, without spin–orbit coupling. The plasma frequency is Drude's, unscreened. All electrons are taken to have one mean free path λ, which isn't calculated. Correlations that make electrons heavier are left out.", "These are the figures of the magnetic order that is given, and can change much with that order.", "The remaining notes are on the crystal's structure and ground state.", "r²SCAN can give a metal moments that are too large, or that the real one lacks, and can choose the wrong order.", "r²SCAN's large moments on Mn made several metals' volumes over 5% too large in our tests."], "caution": "The crystal's structure or ground state is in some doubt; see the notes after the results.", "values": {"plasma_frequency_eV": 2.84, "rms_fermi_velocity_1e5_m_per_s": 3.72, "resistivity_times_mean_free_path_1e-16_ohm_m2": 23.5, "lowest_plasma_frequency_eV": 2.14, "highest_plasma_frequency_eV": 3.65, "resistivity_times_mean_free_path_along_best_axis_1e-16_ohm_m2": 14.2, "resistivity_times_mean_free_path_along_worst_axis_1e-16_ohm_m2": 41.8}, "structure": {"cell": {"a": 3.873, "b": 11.742, "c": 3.561}, "sites": [["Mn", "4i", 0, 0.3339, 0], ["Cu", "2a", 0, 0, 0], ["Al", "2c", 0.5, 0, 0.5], ["Al", "4j", 0, 0.1667, 0.5]], "relaxed_in": "r²SCAN", "starting_structure": "a calculated one from the Alexandria database"}, "ground_state": {"method": "r²SCAN", "program": "dft", "energy_above_hull_meV_per_atom": 9, "magnetic_order": "antiferromagnetic", "kind_of_order_is_decided_in_this_method": false}, "notes_on_the_results": {"notes": ["The plasma frequency is 3.65 eV along a, 2.50 along b and 2.14 along c, with a root mean square of 2.84. On their own k-mesh, these sums have 0.30 states per eV and atom at the Fermi level.", "The resistivity times λ is 14.2 × 10⁻¹⁶ Ω m² along a, 30.0 along b and 41.8 along c, with a harmonic mean of 23.5.", "The remaining notes are on the crystal's structure and ground state.", "The crystal's relaxation moved far from the starting structure.", "Another structure of this formula, one built by analogy with a form of Co₂CuAl₃, in space group P4/mmm, lies 6 meV per atom below the crystal.", "The magnetic order is undecided, since the lowest states are too close to rank with confidence.", "In its magnetic order, a distortion shifts atoms by up to 0.01 Å, which is averaged out in the structure that is given."]}, "run_times": {"this_property": ["r²SCAN single point with band energies, 5 runs (24 atoms, 300 k-points, spin-polarised): from 35 s (bands at 54 k-points) to 1.9 min (bands at 320 k-points) on 16 vCPUs (AMD EPYC), summing to 5.7 min.", "BoltzTraP2, band interpolation and Boltzmann transport, 3 runs (24 atoms, 16 bands): from 4 s (54 irreducible k-points) to 6 s (303 irreducible k-points) on 4 vCPUs (AMD EPYC), summing to 15 s.", "Together these used 92 vCPU-minutes."]}}